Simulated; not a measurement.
{"material": "amorphous Ge₃₂Se₂₅Te₂₄S₁₉", "nominal_atomic_percent": {"Ge": 32.0, "S": 19.0, "Se": 25.0, "Te": 24.0}, "how_its_cells_were_made": "A learned potential (a NEP) cooled 6 melts of about 100 atoms (starting temperature 1200 K) at 0.7 K/ps, under 0.3 GPa, and another, PET-MAD, annealed them. VASP, in r²SCAN+rVV10 without spin, then relaxed each glass's atoms and volume at 0 K. The melts were cooled under a load, which was chosen to bring six trial glasses near their measured densities. So fast a quench leaves more disorder than a real glass has, and the composition may really crystallise or unmix.", "cell": "Number 1 of 6. One cell's values scatter about the glass's.", "atoms_in_the_cell": {"Ge": 32, "S": 19, "Se": 25, "Te": 24}, "structure": {"method": "A learned potential's quench, last relaxed in r²SCAN+rVV10 by our DFT code.", "cubic_cell_side_angstrom": 14.539, "positions_angstrom": {"Ge": [[14.2, 4.35, 1.94], [10.47, 5.44, 9.9], [9.83, 1.72, 7.61], [9.57, 5.17, 2.4], [7.57, 7.17, 11.13], [1.87, 2.64, 3.92], [5.51, 12.75, 1.41], [12.62, 2.96, 5.91], [3.92, 10.2, 1.67], [4.77, 0.44, 10.64], [11.08, 2.42, 0.7], [0.62, 9.59, 11.13], [0.86, 6.24, 12.76], [10.72, 11.41, 11.26], [13.7, 9.53, 4.78], [3.45, 4.7, 12.3], [1.16, 4.49, 5.37], [6.53, 3.72, 12.26], [2.51, 7.69, 5.85], [6.28, 7.74, 2.58], [8.15, 7.15, 14.31], [10.11, 12.3, 7.73], [9.24, 9.01, 8.72], [13.83, 10.97, 12.74], [12.27, 2.9, 9.76], [3.0, 12.02, 10.19], [11.22, 7.76, 2.73], [4.21, 13.52, 7.3], [7.3, 14.48, 6.16], [4.6, 0.46, 3.9], [10.59, 1.0, 12.23], [12.82, 10.12, 8.26]], "S": [[12.7, 12.44, 11.42], [3.35, 13.65, 5.21], [6.79, 0.01, 3.96], [10.87, 6.32, 0.98], [13.22, 3.01, 0.23], [4.88, 4.28, 10.56], [10.48, 3.41, 6.16], [1.65, 3.07, 1.74], [2.04, 6.21, 4.22], [6.26, 7.32, 12.87], [13.54, 4.97, 5.7], [6.31, 12.77, 7.18], [14.43, 7.48, 11.14], [12.67, 5.13, 9.72], [4.15, 7.96, 1.92], [9.41, 12.69, 9.86], [2.96, 11.81, 7.93], [0.38, 10.08, 8.93], [10.26, 3.04, 2.7]], "Se": [[9.6, 13.78, 5.92], [9.16, 10.34, 6.8], [13.01, 1.63, 3.96], [4.53, 3.2, 13.76], [3.13, 6.93, 12.98], [9.79, 6.58, 11.89], [12.93, 1.7, 11.63], [11.34, 9.27, 10.01], [9.7, 3.04, 13.51], [1.22, 4.06, 11.85], [9.82, 3.13, 9.84], [7.71, 9.1, 1.32], [3.88, 1.0, 8.46], [9.97, 6.46, 4.31], [7.55, 9.41, 10.27], [6.68, 8.46, 4.81], [14.3, 6.29, 0.26], [12.48, 12.37, 7.66], [5.29, 11.29, 3.27], [2.98, 9.83, 11.15], [4.79, 11.26, 14.24], [4.19, 2.69, 4.5], [5.16, 12.65, 10.8], [3.93, 0.03, 1.68], [12.55, 8.48, 6.6]], "Te": [[1.65, 6.86, 8.17], [0.64, 0.47, 4.73], [2.45, 4.3, 7.61], [1.68, 10.06, 5.16], [9.24, 6.55, 7.81], [1.18, 13.77, 10.81], [7.87, 12.75, 12.9], [7.23, 2.26, 7.17], [1.07, 12.39, 14.11], [13.74, 7.62, 3.1], [7.0, 5.28, 1.65], [7.07, 1.29, 11.27], [11.57, 14.36, 0.18], [7.83, 13.83, 0.84], [14.28, 0.57, 0.38], [12.58, 11.54, 3.58], [1.33, 10.71, 1.82], [9.88, 10.77, 13.67], [10.24, 10.22, 2.82], [13.49, 1.56, 7.92], [6.73, 5.6, 9.2], [12.42, 9.19, 13.83], [5.02, 7.54, 6.49], [2.83, 0.98, 12.31]]}}, "density": {"method": "The volume that VASP's r²SCAN+rVV10 gave after the learned potential's quench.", "known_error": "It was about 4% under the measured density in 32 chalcogenide glasses and films.", "g_per_cm3": 4.31}, "thermal_conductivity": {"method": "Calculated by the harmonic theory of Allen and Feldman, in r²SCAN+rVV10 without spin, by our plane-wave PAW DFT code. That relaxed the cell's atoms again at its volume, to 0.003 eV/Å, and found its force constants by perturbation theory, at 300 eV and Γ. They were interpolated to 4×4×4 wavevectors, with the long-ranged forces of the Born charges. A mode's diffusivity sums its couplings to the others by the heat flux, and we gave that sum's delta function a Gaussian's standard deviation of 0.43 meV, which is four spacings of the lower half of the modes. The modes have Bose–Einstein statistics, and the structure is frozen at every temperature. Anharmonicity, the long free paths of sound waves, any electrons' heat and a film's interfaces are left out.", "known_error": "It usually reads low, and it failed its check on changes. For about 35 chalcogenide glasses and films at room temperature, it gave a median of about 0.75 of the measured value, and 0.6 to 1.15 for eight in ten. Most bulk selenides read about 0.7, as did Ge₂Sb₂Te₅, the best-measured film, while one laboratory's films and two Te-rich glasses mostly read high. It followed the changes among bulk Ge–Ga–Se glasses, but among like tellurides it did worse than assuming none. Other temperatures are unchecked, and many such glasses soften or crystallise below 600 K.", "at_300_k_w_per_m_k": 0.133, "along_x_y_and_z_at_300_k_w_per_m_k": [0.148, 0.123, 0.128], "by_temperature_w_per_m_k": {"100 K": 0.119, "150 K": 0.127, "200 K": 0.13, "250 K": 0.132, "300 K": 0.133, "400 K": 0.134, "500 K": 0.135, "600 K": 0.135}}, "dielectric_response": {"method": "Perturbation theory in r²SCAN+rVV10 by our DFT code, on one shifted k-point, with the ions' part from the harmonic modes at Γ. One soft mode can dominate that part in a cell.", "known_error": "These weren't checked against measurements, and defect levels in a quenched cell's gap can inflate them. In 99 chalcogenide cells the electronic constant was a median 6% above that of a method in VASP, and the static one 9%. In this cell, the program warned that the k-points may be too few for this response.", "electronic_dielectric_constant": 8.43, "static_dielectric_constant": 13.3, "mean_born_charges_e": {"Ge": 2.34, "S": -1.79, "Se": -1.37, "Te": -0.27}}, "run_times": ["r²SCAN+rVV10 relaxation, perturbation theory with a field and Allen–Feldman sums in our DFT code (100 atoms): 886 s on 16 vCPUs (AMD EPYC)."]}